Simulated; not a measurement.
{"formula": "Ti4C3", "space_group": "R-3m", "property": "plasma frequency and Fermi velocity", "method": {"name": "r²SCAN", "program": "The DFT code and BoltzTraP2 26.3.1", "known_error": "In our tests on 28 metals, its plasma frequencies missed the measured ones by 13% in the median and were mostly too high, most of all in the magnets Fe and FeSn, at 1.7 and 2.6 times the measured."}, "notes": ["BoltzTraP2 interpolated the bands from 765 irreducible k-points. The sums over the Fermi surface are at 300 K, without spin–orbit coupling. The plasma frequency is Drude's, unscreened. All electrons are taken to have one mean free path λ, which isn't calculated. Correlations that make electrons heavier are left out."], "structure": {"cell": {"a": 3.074, "c": 29.578}, "sites": [["Ti", "6c", 0, 0, 0.1223], ["Ti", "6c", 0, 0, 0.2927], ["C", "3a", 0, 0, 0], ["C", "6c", 0, 0, 0.4195]], "relaxed_in": "r²SCAN", "starting_structure": "a calculated one from the Open Quantum Materials Database"}, "values": {"plasma_frequency_eV": 2.86, "rms_fermi_velocity_1e5_m_per_s": 3.14, "resistivity_times_mean_free_path_1e-16_ohm_m2": 20.0, "lowest_plasma_frequency_eV": 2.35, "highest_plasma_frequency_eV": 3.09, "resistivity_times_mean_free_path_along_best_axis_1e-16_ohm_m2": 17.4, "resistivity_times_mean_free_path_along_worst_axis_1e-16_ohm_m2": 28.8}, "ground_state": {"method": "r²SCAN", "program": "dft", "energy_above_hull_meV_per_atom": 57, "magnetic_order": "none"}, "notes_on_the_results": {"notes": ["The plasma frequency is 3.09 eV in the ab plane and 2.35 along c, with a root mean square of 2.86. On their own k-mesh, these sums have 0.37 states per eV and atom at the Fermi level.", "The resistivity times λ is 17.4 × 10⁻¹⁶ Ω m² in the ab plane and 28.8 along c, with a harmonic mean of 20.0."]}, "run_times": {"this_property": ["r²SCAN single point with band energies, 4 runs (7 atoms, 675 k-points): from 8 s (bands at 111 k-points) to 15 s (bands at 320 k-points) on 4 vCPUs (AMD EPYC), summing to 47 s.", "r²SCAN single point with band energies (7 atoms, 675 k-points, bands at 765 k-points): 8 s on 16 vCPUs (AMD EPYC).", "BoltzTraP2, band interpolation and Boltzmann transport, 3 runs (7 atoms, 3 bands): from 3 s (111 irreducible k-points) to 5 s (765 irreducible k-points) on 4 vCPUs (Intel Xeon), summing to 11 s.", "Together these used 6.0 vCPU-minutes."]}}